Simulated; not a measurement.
{"formula": "ZrO2", "space_group": "Pca2_1", "property": "point defect", "of": {"defect": "F on O's site", "site": ["O", "4a", 0.1342, 0.4323, 0.3582]}, "method": {"name": "HSE06 supercell at one k-point, with the atoms relaxed from where r²SCAN left them after a search in PBEsol, and corrected for its size, with r²SCAN's changes of energy in a larger supercell of 192 atoms", "program": "VASP 6.6.1, with our DFT code for the band gap and the permittivities, and pydefect 0.10.1 for the correction", "known_error": "Twenty donors' levels were 0.13 eV from measured ones on average, but the eight deeper than 0.1 eV were 0.3 off and the worst 1.2; those tests had no larger supercell and no relaxation in the hybrid."}, "notes": ["Only the nearest neighbours are listed, so longer bonds may be left out. An element's sites are numbered in the order in which the structure lists them.", "The remaining notes are on the crystal's structure and ground state.", "The gap in r²SCAN is typically 20 to 30% too narrow, by our tests."], "caution": "Some of these results are doubtful; see the notes after them.", "values": {"host_band_gap_eV": 5.51, "stable_charges": [1, 0], "further_charges_may_be_stable": true, "transition_levels": [{"charges": "+1/0", "above_valence_band_eV": 5.14, "below_conduction_band_eV": 0.36}], "capture_of_a_carrier": {"charge_before": 0, "captures": "hole", "zero_phonon_line_eV": 5.14, "relaxation_energy_eV": 0.97, "mean_phonon_energy_meV": 65, "huang_rhys_factor": 14.9, "classical_barrier_to_nonradiative_capture_eV": 4.48, "emission_peak_if_radiative_eV": 4.17, "emission_width_at_300_K_eV": 0.64}}, "structure": {"cell": {"a": 5.287, "b": 5.073, "c": 5.098}, "sites": [["Zr", "4a", 0.0306, 0.2336, 0], ["O", "4a", 0.1342, 0.4323, 0.3582], ["O", "4a", 0.2294, 0.9637, 0.7512]], "relaxed_in": "r²SCAN", "starting_structure": "a calculated one from the Materials Project"}, "ground_state": {"method": "r²SCAN", "program": "our DFT code", "energy_above_hull_meV_per_atom": 17, "magnetic_order": "none"}, "notes_on_the_results": {"notes": ["Charges from +1 to −1 were calculated, in a supercell of 96 atoms whose images lie 10.6 Å apart. There, at one mean-value k-point, away from Γ, VASP relaxed 26 defect structures with PBEsol, and then, with r²SCAN, the best at each charge that the defect held. A relaxation stops, often at its first step in the second functional, once it is predicted to gain under 4 meV more in the first or 8 meV in the second, and that gain is counted. One that runs out of steps may have up to 50 meV left. The size correction (after Kumagai and Oba) uses a static permittivity of 22 to 28 by axis. Each of two sites of O had its own search through the charges. The numbers here are for the site O1, on which the defect costs least in r²SCAN, to within 0.05 eV, at a charge of 0.", "VASP then relaxed the perfect cell and two of the defect's structures in HSE06, on the same lattice. The perfect cell's atoms moved by up to 0.02 Å, which gained 0.04 eV, and the defect's structures were given the same moves beforehand. The valence-band top is the perfect cell's highest level, moved by r²SCAN's step from its k-point to the true top. The gap of 5.51 eV is HSE06's by our DFT code on r²SCAN's structure, plus the 0.01 eV by which relaxing widened it at the cell's k-point.", "With r²SCAN, VASP also relaxed the states that are stable or nearly so in a larger supercell, of 192 atoms whose images lie 14.4 Å apart, and corrected them likewise. That changed their energies by 0.00 eV at +1 and −0.01 eV at 0. HSE06 wasn't run in that cell, and its energies at those charges are given the same changes.", "As the Fermi level rises through the gap, the defect's charge goes from +1 to 0. (+1/0) lies 5.14 eV above the valence-band top and 0.36 eV below the conduction-band bottom. No negative state was found to be stable in the gap (but no starting structure put a second electron into the first one's distortion).", "Counting from the valence-band top, the study from r²SCAN's energies, in HSE06's gap of 5.50 eV on r²SCAN's structure, has (+1/0) at 4.91 eV. That study's energy at a charge of 0 isn't plain r²SCAN's, whose self-interaction tends to spread a carrier. The trapped electron's energy is taken from its orbital, as calculated in the same structure without that carrier.", "At a charge of +1, it has 3 Zr at 2.16 to 2.32 Å and 1 O at 2.50 Å, where O had 3 Zr at 2.04 to 2.16 Å and 1 O at 2.54 Å. At a charge of 0, with one unpaired electron and 72% of the atoms' spin on two Zr, it has 3 Zr at 2.21 to 2.30 Å and 2 O at 2.50 to 2.64 Å, where O had 3 Zr at 2.04 to 2.16 Å and 2 O at 2.54 to 2.73 Å.", "The defect's own relaxation in HSE06 gained 0.01 eV at +1 and 0.03 eV at 0. With self-interaction taken out, the study in r²SCAN traps an electron 0.58 eV from the conduction-band bottom, at a charge of 0. Methods can differ by half an eV or more on such a carrier, even on one structure.", "At a charge of 0 the defect can capture a hole from the valence-band top, which frees 5.14 eV. The atoms then move, by 1.9 amu^½ Å in mass-weighted distance, and give 0.97 eV to phonons, so the emission peaks at 4.17 eV. Of that relaxation, 0.27 eV is the correction for the cell's size, mostly for the ions' polarisation beyond it. The motion and its forces are only those within the cell. By the forces that set off that motion, the phonons' mean energy is 65 meV, and so the Huang–Rhys factor is 15. That makes the band 0.59 eV wide at half its height in the cold, and 0.64 eV at 300 K. The two states' parabolas cross 4.5 eV up, which is the classical barrier to capture without light. Any error in HSE06's gap passes into these energies. Stiff modes rule the phonons' mean energy, so the Huang–Rhys factor is a lower bound. In our one test, HSE06 put the emission of C in GaN 0.6 eV too low.", "The levels on the other site are only for information, and are from r²SCAN's energies in the first supercell, counted from HSE06's valence-band top. On O2 it costs 0.41 eV more in mid-gap, and has (+1/−1) at 4.95 eV.", "HSE06 often makes so wide a gap too narrow, by a few tenths of an eV or, in the widest, by over 2 eV, so levels may lie further from one edge or both than is given, and one just inside the true gap may be missed.", "The remaining notes are on the crystal's structure and ground state.", "The crystal lies 17 meV per atom above another structure of this formula, a measured one (COD 2300296) in space group P2_1/c."]}, "run_times": {"this_property": ["Our DFT code, r²SCAN single point (12 atoms, 72 k-points): 4 s on 4 vCPUs (AMD EPYC).", "Our DFT code, HSE06 single point with band energies (12 atoms, 36 k-points, bands at 8 k-points): 55 s on 16 vCPUs (Intel Xeon).", "Our DFT code, r²SCAN single point with band energies (12 atoms, 128 k-points, bands at 4 k-points): 6 s on 4 vCPUs (AMD EPYC).", "Our DFT code, r²SCAN DFPT Γ-point phonons, permittivity and Born charges with their ground state (12 atoms, 72 k-points, further k-points of its own for the field's response): 13 s on 16 vCPUs (AMD EPYC).", "pydefect, finite-size charge corrections, 41 runs: 2 to 6 s each on 4 vCPUs (AMD EPYC), summing to 1.9 min.", "Its runs, timed or not, include those on the perfect crystal, and the semilocal search for the defect's structures."]}}